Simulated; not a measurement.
{"formula": "Ba6Y2PtRu3O18", "space_group": "P3m1", "property": "electronic permittivity and Born charges", "method": {"name": "HSE06 perturbation theory, with the ions held, on the structure from r²SCAN, in its magnetic order and averaged over that order's domains", "program": "dft", "known_error": "In our tests of HSE06 on 15 magnetic insulators, beside four in which it gave no value or didn't finish, the electronic permittivity was typically 6% from the measured one, and no crystal's mean error was much over 10%, except in two compounds of Eu, whose values were 20 and 51% too high, but no tested crystal had a moment on a 4d or 5d metal."}, "notes": ["The indices and the reflectance, at normal incidence, hold well below the gap and above the vibrations, and the polarisability is by Clausius and Mossotti's relation. A single permittivity is a mean over directions, and the single index and the reflectance follow from the mean electronic permittivity. The principal indices are listed lowest first, and the birefringence is their spread.", "Tensors have x along a and y in the plane of a and b, and a Born tensor is that of the atom at its site's listed position, with a row for each direction of the field. An element's sites are numbered in the structure's order.", "The structure's stability wasn't tested in HSE06.", "The values leave out spin–orbit coupling.", "The remaining notes are on the crystal's structure and ground state.", "The magnetic orders were compared without spin–orbit coupling, which is strong on Ru, and can change which is lowest.", "r²SCAN can choose the wrong magnetic order, or give one to a crystal that really has none."], "caution": "Some of these results are doubtful; see the notes after them.", "structure": {"cell": {"a": 5.902, "c": 14.611}, "sites": [["Ba", "1a", 0, 0, 0], ["Ba", "1a", 0, 0, 0.4937], ["Ba", "1b", "1/3", "2/3", 0.1557], ["Ba", "1b", "1/3", "2/3", 0.8526], ["Ba", "1c", "2/3", "1/3", 0.3418], ["Ba", "1c", "2/3", "1/3", 0.6539], ["Y", "1a", 0, 0, 0.2472], ["Y", "1a", 0, 0, 0.751], ["Pt", "1b", "1/3", "2/3", 0.409], ["Ru", "1b", "1/3", "2/3", 0.5914], ["Ru", "1c", "2/3", "1/3", 0.0846], ["Ru", "1c", "2/3", "1/3", 0.9097], ["O", "3d", 0.1747, 0.8253, 0.3314], ["O", "3d", 0.1758, 0.8242, 0.6611], ["O", "3d", 0.4847, 0.5153, 0.5013], ["O", "3d", 0.5112, 0.4888, 0.9965], ["O", "3d", 0.8245, 0.1755, 0.1562], ["O", "3d", 0.824, 0.176, 0.8362]], "relaxed_in": "r²SCAN", "starting_structure": "a calculated one from the Materials Project"}, "values": {"electronic_permittivity": 5.14, "refractive_index": 2.27, "principal_refractive_indices": [2.152, 2.152, 2.481], "birefringence": 0.329, "reflectance_below_the_gap": 0.15, "electronic_polarisability_Å3_per_formula_unit": 61.0, "electronic_permittivity_tensor": [[4.63, 0, 0], [0, 4.63, 0], [0, 0, 6.16]], "born_charges_e": [{"site": "Ba1", "mean": 2.35, "tensor": [[3.0, 0, 0], [0, 3.0, 0], [0, 0, 1.05]]}, {"site": "Ba2", "mean": 2.72, "tensor": [[2.95, 0, 0], [0, 2.95, 0], [0, 0, 2.27]]}, {"site": "Ba3", "mean": 2.88, "tensor": [[2.88, 0, 0], [0, 2.88, 0], [0, 0, 2.89]]}, {"site": "Ba4", "mean": 2.79, "tensor": [[2.93, 0, 0], [0, 2.93, 0], [0, 0, 2.52]]}, {"site": "Ba5", "mean": 3.11, "tensor": [[2.95, 0, 0], [0, 2.95, 0], [0, 0, 3.43]]}, {"site": "Ba6", "mean": 3.02, "tensor": [[2.9, 0, 0], [0, 2.9, 0], [0, 0, 3.26]]}, {"site": "Y1", "mean": 5.54, "tensor": [[4.98, 0, 0], [0, 4.98, 0], [0, 0, 6.66]]}, {"site": "Y2", "mean": 5.81, "tensor": [[5.43, 0, 0], [0, 5.43, 0], [0, 0, 6.56]]}, {"site": "Pt", "mean": 2.44, "tensor": [[2.02, 0, 0], [0, 2.02, 0], [0, 0, 3.26]]}, {"site": "Ru1", "mean": 5.61, "tensor": [[4.48, 0, 0], [0, 4.48, 0], [0, 0, 7.86]]}, {"site": "Ru2", "mean": 4.7, "tensor": [[4.36, 0, 0], [0, 4.36, 0], [0, 0, 5.38]]}, {"site": "Ru3", "mean": 3.79, "tensor": [[4.13, 0, 0], [0, 4.13, 0], [0, 0, 3.12]]}, {"site": "O1", "mean": -2.44, "tensor": [[-2.48, 0.51, -0.73], [0.51, -1.89, 0.42], [-1.33, 0.77, -2.96]]}, {"site": "O2", "mean": -2.83, "tensor": [[-3.24, 0.94, 1.28], [0.94, -2.16, -0.74], [1.65, -0.95, -3.1]]}, {"site": "O3", "mean": -2.21, "tensor": [[-2.3, 0.61, -0.09], [0.61, -1.59, 0.05], [-0.04, 0.02, -2.74]]}, {"site": "O4", "mean": -1.82, "tensor": [[-2.46, 0.53, -0.09], [0.53, -1.85, 0.05], [0.08, -0.04, -1.13]]}, {"site": "O5", "mean": -2.82, "tensor": [[-3.16, 0.86, -1.26], [0.86, -2.16, 0.73], [-1.94, 1.12, -3.14]]}, {"site": "O6", "mean": -2.81, "tensor": [[-3.17, 0.81, 1.28], [0.81, -2.23, -0.74], [1.83, -1.05, -3.02]]}]}, "ground_state": {"method": "r²SCAN", "program": "dft", "energy_above_hull_meV_per_atom": 3, "magnetic_order": "antiferromagnetic"}, "notes_on_the_results": {"notes": ["Where the gap without exact exchange is narrow or closed, as it is here, HSE06's electronic permittivity can be far off.", "The remaining notes are on the crystal's structure and ground state.", "Without a U, the gap in r²SCAN of a compound with moments on an open d shell can be several times too narrow."]}, "run_times": {"this_property": ["HSE06 single point (60 atoms, 12 k-points, spin-polarised): 2.1 min on 16 vCPUs (AMD EPYC).", "HSE06 DFPT permittivity and Born charges with their ground state (60 atoms, 12 k-points, further k-points of its own for the field's response, spin-polarised): 59 min on 32 vCPUs (Intel Xeon).", "Together these used 32 vCPU-hours."]}}